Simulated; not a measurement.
{"formula": "K6Yb3P5S20", "space_group": "C2/c", "property": "a calculation that gave no result", "of": "relaxed structure and ground state", "method": {"name": "optB86b-vdW", "program": "VASP 6.6.1", "in_general": "The crystal is relaxed with density functional theory in VASP, a plane-wave PAW code, using optB86b-vdW, a nonlocal van der Waals functional, with spin. DFT starts from a learned potential's guess (PET-MAD or PET-OMat) where that lies near the starting structure, and from the starting structure too where the guess goes far. A few collinear magnetic orders are tried wherever a moment survives, and the relaxation keeps the starting symmetry unless such an order lowers it. All this is at 0 K, for perfectly ordered crystals, without zero-point energy, spin–orbit coupling or a Hubbard U. VASP gives the energies, forces and stresses, and our own optimiser moves the atoms and the cell, with the stress corrected for the finite cutoff."}, "notes": ["Its times may leave out other runs that it had begun."], "structure": {"relaxed_in": null, "starting_structure": "a measured one from the Crystallography Open Database", "before_relaxation": {"space_group": "C2/c", "cell": {"a": 27.12, "b": 12.551, "c": 25.193, "beta": 118.94}, "sites": [["K", "8f", 0.0308, 0.1786, 0.0217], ["K", "8f", 0.0686, 0.2107, 0.2303], ["K", "8f", 0.0722, 0.2054, 0.732], ["K", "8f", 0.1682, 0.3326, 0.577], ["K", "8f", 0.1779, 0.4018, 0.3624], ["K", "8f", 0.2178, 0.2899, 0.0736], ["Yb", "8f", 0.0141, 0.4903, 0.8775], ["Yb", "8f", 0.125, 0.0062, 0.4374], ["Yb", "8f", 0.2327, 0.0302, 0.2434], ["P", "8f", 0.0674, 0.2624, 0.4078], ["P", "8f", 0.0831, 0.2621, 0.9056], ["P", "8f", 0.1267, 0.4623, 0.69], ["P", "8f", 0.1697, 0.0006, 0.5947], ["P", "8f", 0.1773, 0.0278, 0.3362], ["S", "8f", 0.021, 0.1267, 0.3848], ["S", "8f", 0.0341, 0.1338, 0.8969], ["S", "8f", 0.0454, 0.356, 0.4604], ["S", "8f", 0.0503, 0.3509, 0.332], ["S", "8f", 0.0505, 0.3483, 0.8263], ["S", "8f", 0.0679, 0.3733, 0.6204], ["S", "8f", 0.0821, 0.4445, 0.2177], ["S", "8f", 0.0863, 0.3658, 0.9706], ["S", "8f", 0.0935, 0.0479, 0.5278], ["S", "8f", 0.0951, 0.0302, 0.3158], ["S", "8f", 0.1503, 0.2248, 0.4515], ["S", "8f", 0.1599, 0.2024, 0.9277], ["S", "8f", 0.163, 0.1311, 0.1393], ["S", "8f", 0.1736, 0.4496, 0.1634], ["S", "8f", 0.1819, 0.3695, 0.7601], ["S", "8f", 0.1911, 0.1003, 0.7954], ["S", "8f", 0.1958, 0.1628, 0.3013], ["S", "8f", 0.2087, 0.1166, 0.6585], ["S", "8f", 0.2154, 0.0325, 0.0523], ["S", "8f", 0.2264, 0.0249, 0.4279]]}}, "notes_on_the_results": {"notes": ["It was stopped before it finished."]}, "run_times": {"this_calculation": ["The learned potential PET-MAD, first guess at the structure, which DFT may not use (136 atoms): 44 s on 4 vCPUs (AMD EPYC).", "VASP, optB86b-vdW single point, unfinished, 2 runs (136 atoms, 3 k-points, spin-polarised, light settings): 10 h each on 32 vCPUs (AMD EPYC).", "Together these used 640 vCPU-hours."]}}